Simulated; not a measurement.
{"property": "formation energy and charge levels of a defect in a 2D semiconductor or insulator", "host": "monolayer MoTe₂ (2H)", "formula": "MoTe2", "defect": "an interstitial of O inside the layer", "symbol": "O_i", "series": ["Interstitials in monolayer MoTe₂, with what is put in changing", "Monolayers with O as an interstitial, with the host changing"], "method": "Plane-wave PAW DFT in our DFT code, on a free-standing monolayer that repeats only in its plane, with no symmetry and no vibrations. r²SCAN+rVV10 made 93 rough relaxations in a cell of 36 sites at one k-point, from different sites, remade bonds, random moves and net spins, and from the lowest neutral shapes among 120 relaxations in the learned potential PET-MAD and in another. r²SCAN+rVV10 relaxed the lowest few at each charge in the main cell of 108 sites at Γ, and HSE06, which has no dispersion here, relaxed the lowest few of those, and each charge's shape at the next. r²SCAN+rVV10 also tried HSE06's lowest. rev-vdW-DF2 relaxed only r²SCAN+rVV10's lowest, or failing that HSE06's. Each of these three functionals has its own lattice, which is held. Forces were brought under 0.025 eV/Å. The charges from −2 to +2 were tried. The screened hybrid is a single point on HSE06's structure. It is r²SCAN with a share of exact exchange that follows the sheet's calculated screening, from 5% at short range to 100% at long range. Spin–orbit coupling is only in the values that name it, which are single points with any moment along the normal. Each listed charge's lowest state in the main cell was tested by our DFT code's search for lower electronic states. A charged cell is corrected to a lone defect by our own form of the dielectric-slab correction (after Komsa and others, Phys. Rev. X 4, 031044), with r²SCAN+rVV10's static polarisabilities and the far atoms' potentials.", "lab_check_and_known_error": "This kind missed its lab check for levels, sites and ionisation energies, and passed it for the type of doping. The levels were measured by tunnelling in Mo and W dichalcogenides on substrates, while these sheets are free, and are themselves uncertain by 0.1 to 0.35 eV. With spin–orbit shifts added, HSE06's one-electron levels missed 21 measured depths by 0.30 eV on average (14% of the gap, against a mark of 10%), mostly by being shallower, and ordered 87% of clearly different pairs rightly. Its charge transition levels missed 12 by 0.29 eV (15%), the screened hybrid's by 0.27 (14%), and both ordered only 55% rightly. HSE06 had the measured type of doping in 24 of 26 cases, and the site, shape or spin in 10 of 14, some of them measured on thicker crystals, and two hosts' ionisation energies missed by 3% on average. Before doubtful measurements were set aside those were 25 of 29, 10 of 15 and, for three hosts, 6%. No formation energy was checked against a measurement. In r²SCAN+rVV10, and mostly in Mo and W dichalcogenides, a cell about twice as large moved formation energies and levels by 0.02 eV on average (under 1% of the mean energy or gap), though a shallow carrier's can move by 0.2. In that functional VASP repeated 49 formation energies to 0.02 eV on average (0.7% of their mean size), and 99 levels to under 0.01 eV (0.3% of the gap). In 59 cases from across this kind, a search with three times the starts found an HSE06 state that was over 0.1 eV lower (4% of a typical gap) at 10 of 195 charges, by up to 0.85 eV, though at none in a Mo or W dichalcogenide.", "definitions": "A defect counts as named while its guests stay near their sites and no other atom leaves its own by most of a bond. Other defects of the same atoms, such as swaps, weren't searched in full. Charge transition levels are thermodynamic, between the lowest shapes and spins found at each charge, and include the weakly screened energy of charging a sheet in vacuum. Of the band gaps, only the screened hybrid's and G₀W₀'s have that energy too, so a level just beyond another method's edge (a negative depth) can be inside a free sheet's gap. The screened hybrid's depths can be a few tenths of an eV too large, as its gap is mostly wider than G₀W₀'s and lacks spin–orbit coupling. A substrate or a dielectric would narrow the gap, and make donors and acceptors shallower. A carrier spreads over the cell if its mean weight on the outer half of the atoms is over 60% of that on all. A charge that is only such a carrier isn't counted, and a method that doesn't hold a charge has no value for its levels. A defect that is positive at mid-gap acts as a donor, and one that is negative as an acceptor, while a neutral one may still be a deep trap. There two charges are given where a level lies within 0.1 eV, and a neutral defect's spread carrier counts as given up. The screening length is 2π times the in-plane polarisability. One-electron levels are Kohn–Sham eigenvalues above that method's valence band, aligned by the far atoms with no charge correction. They're among the ten bands on either side of the last filled one, less those that spread over the cell. Without spin or spin–orbit coupling each holds two electrons. HSE06's solid reservoirs have r²SCAN+rVV10's cells, which are scaled to its own minimum unless they hold layers, chains or molecules. In a limit that is rich in one of the host's elements, the monolayer sets the other's, and no further compound is considered. A method in which the monolayer is unstable against its elements has no such limits. Heights count from the bent sheet, and nearest atoms are in Å from the defect's middle, with z along the normal. Moments are Hirshfeld's. A small v is a vacancy.", "notes": ["O_i(-1) has opposed moments in HSE06, which favours them, so it may be a broken-symmetry stand-in for the true spin state. Its largest moment is 0.9 μB there, and 0.2 in r²SCAN+rVV10.", "At the charge +2, HSE06 didn't hold a further hole at the defect.", "In HSE06 the level to the charge -2 lies well inside the conduction band, and isn't listed.", "In the screened hybrid the charge +1 is stable over less than 0.15 eV, which is within the method's error.", "In HSE06 and the screened hybrid the charge -1 is stable over less than 0.15 eV, which is within the method's error."], "host_values": {"lattice_constants_Å": {"HSE06": [3.512], "r²SCAN+rVV10": [3.54], "rev-vdW-DF2": [3.538]}, "bonds_in_HSE06_Å": {"Mo–Te": [2.7]}, "band_gap_eV": {"HSE06": 1.57, "screened hybrid": 1.9, "r²SCAN+rVV10": 1.17, "rev-vdW-DF2": 1.11, "r²SCAN+rVV10 with spin–orbit coupling": 1.04, "G₀W₀ from r²SCAN, on HSE06's structure": 1.67}, "valence_band_from_the_vacuum_eV": {"HSE06": -5.22, "screened hybrid": -5.4, "r²SCAN+rVV10": -5.08, "rev-vdW-DF2": -5.08, "r²SCAN+rVV10 with spin–orbit coupling": -4.95}, "static_screening_length_in_r²SCAN+rVV10_Å": 67.6, "carriers_trapped_by_the_perfect_sheet": {"about": "In the same cells and methods, the sheet with no defect was searched for a pair of holes or of electrons that traps itself, from joined atoms and broken bonds, and in HSE06 for a single carrier, from a few distortions. A positive depth means that they are lower trapped than in the band, and a negative one that the state is metastable. No barrier to trapping was calculated, and none of this was checked against a measurement.", "states": [{"carriers": "an electron", "structure_in_HSE06": "No bond is made or broken. The largest moment is 0.78 μB, on Mo.", "transition": "(0/-1)", "below_the_conduction_band_eV": {"HSE06": -0.06, "screened hybrid": 0.02}}, {"carriers": "two electrons", "structure_in_HSE06": "No bond is made or broken. The largest moment is 0.80 μB, on Mo.", "transition": "(0/-2)", "below_the_conduction_band_eV": {"HSE06": -0.33, "screened hybrid": -0.24}}]}, "formation_energy_eV_per_formula_unit": {"HSE06": -1.0, "r²SCAN+rVV10": -0.66, "rev-vdW-DF2": -0.53}}, "formation_energy_when_neutral_eV": {"from O₂ gas": {"HSE06": -0.17, "r²SCAN+rVV10": -0.69, "rev-vdW-DF2": -0.84}}, "energy_released_as_the_free_neutral_atom_joins_the_sheet_eV": {"HSE06": 2.88, "r²SCAN+rVV10": 3.52, "rev-vdW-DF2": 3.93}, "charge_with_the_Fermi_level_at_mid_gap": {"HSE06": "0", "screened hybrid": "0", "r²SCAN+rVV10": "0", "rev-vdW-DF2": "0"}, "charges_stable_within_the_gap": {"HSE06": [0, -1], "screened hybrid": [1, 0, -1]}, "charge_transition_levels": [{"transition": "(+1/0)", "from_the_vacuum_eV": {"HSE06": -5.27, "screened hybrid": -5.26, "r²SCAN+rVV10": -5.27, "rev-vdW-DF2": -5.28, "r²SCAN+rVV10 with spin–orbit coupling": -5.23}, "above_the_valence_band_eV": {"HSE06": -0.06, "screened hybrid": 0.14, "r²SCAN+rVV10": -0.19, "rev-vdW-DF2": -0.2, "r²SCAN+rVV10 with spin–orbit coupling": -0.28}, "below_the_conduction_band_eV": {"HSE06": 1.63, "screened hybrid": 1.76, "r²SCAN+rVV10": 1.36, "rev-vdW-DF2": 1.31, "r²SCAN+rVV10 with spin–orbit coupling": 1.32}}, {"transition": "(0/-1)", "from_the_vacuum_eV": {"HSE06": -3.72, "screened hybrid": -3.65, "r²SCAN+rVV10": -3.73, "rev-vdW-DF2": -3.77, "r²SCAN+rVV10 with spin–orbit coupling": -3.71}, "above_the_valence_band_eV": {"HSE06": 1.5, "screened hybrid": 1.75, "r²SCAN+rVV10": 1.35, "rev-vdW-DF2": 1.31, "r²SCAN+rVV10 with spin–orbit coupling": 1.23}, "below_the_conduction_band_eV": {"HSE06": 0.07, "screened hybrid": 0.15, "r²SCAN+rVV10": -0.18, "rev-vdW-DF2": -0.21, "r²SCAN+rVV10 with spin–orbit coupling": -0.19}, "notes_on_the_results": {"caution": ["In HSE06 and the screened hybrid the perfect sheet's own level for trapped electrons is deeper than this one or within 0.2 eV of it, so in this step the defect holds them little better, if at all."]}}], "agreement_of_the_methods": "HSE06, r²SCAN+rVV10 and rev-vdW-DF2 agree on the sign of the formation energy from the elements, and span 0.67 eV, or 80% of the largest. HSE06, screened hybrid, r²SCAN+rVV10 and rev-vdW-DF2 agree on its charge at mid-gap. From the vacuum, the 4 functionals' (+1/0) levels span 0.02 eV, or 1% of HSE06's gap. From the vacuum, the 4 functionals' (0/-1) levels span 0.12 eV, or 8% of HSE06's gap.", "states": [{"charge": 1, "method": "HSE06", "net_spin_μB": 1, "structure": "One O lies in the sheet's middle plane, in a hollow, with 3 Mo at 2.11 Å.", "largest_moments_μB": ["O 0.36", "Te 0.11", "Te 0.11", "Te 0.11", "Te 0.11", "Te 0.11", "Te 0.11"], "Bader_charges_e": ["O -1.08"], "one_electron_levels_in_the_gap_eV": {"HSE06": ["1.38: up, empty, 70% on Mo, 27% on Te", "0.46: down, empty, 59% on Te, 29% on O, 12% on Mo", "1.37: down, empty, 69% on Mo, 28% on Te"], "r²SCAN+rVV10 with spin–orbit coupling": ["0.86 (×2): empty"]}, "charge_correction_eV": 0.66, "nearest_atoms": ["O 0.00 0.00 0.00", "Mo 1.83 -1.05 0.00", "Mo 0.00 2.11 0.00", "Mo -1.83 -1.06 0.00", "Te 0.00 -2.13 1.78", "Te -1.84 1.07 1.79", "Te -1.84 1.06 -1.78", "Te 1.85 1.07 1.78", "Te 1.85 1.07 -1.78", "Te 0.00 -2.13 -1.78", "Mo -3.59 2.07 0.00", "Mo 3.59 2.07 0.00", "Mo 0.00 -4.14 0.00"]}, {"charge": 0, "method": "HSE06", "net_spin_μB": 0, "structure": "One O lies in the sheet's middle plane, in a hollow, with 3 Mo at 2.07 Å.", "Bader_charges_e": ["O -1.21"], "one_electron_levels_in_the_gap_eV": {"HSE06": ["1.55: empty, 67% on Mo, 30% on Te"], "r²SCAN+rVV10 with spin–orbit coupling": []}, "nearest_atoms": ["O 0.00 0.00 0.00", "Mo 1.79 -1.03 0.00", "Mo 0.00 2.07 0.00", "Mo -1.79 -1.03 0.00", "Te 1.84 1.06 1.83", "Te 1.84 1.06 -1.83", "Te 0.00 -2.13 1.83", "Te 0.00 -2.13 -1.83", "Te -1.84 1.06 1.83", "Te -1.84 1.06 -1.83", "Mo 0.00 -4.10 0.00", "Mo -3.56 2.05 0.00", "Mo 3.56 2.05 0.00"]}, {"charge": -1, "method": "HSE06", "net_spin_μB": 1, "structure": "One O lies in the sheet's middle plane, in a hollow, with 3 Mo at 2.02, 2.04 and 2.08 Å.", "largest_moments_μB": ["Mo 0.87", "Mo 0.74", "Mo -0.52", "Mo -0.12", "Mo -0.09", "Mo 0.09", "Mo -0.08"], "Bader_charges_e": ["O -1.21"], "one_electron_levels_in_the_gap_eV": {"HSE06": ["0.03: up, filled, 65% on Te, 22% on O, 13% on Mo", "0.61: up, filled, 68% on Mo, 31% on Te", "0.03: down, filled, 65% on Te, 22% on O, 13% on Mo", "0.23: down, filled, 63% on Mo, 36% on Te"], "r²SCAN+rVV10 with spin–orbit coupling": ["0.14 (×2): filled", "0.91: filled"]}, "charge_correction_eV": 0.65, "nearest_atoms": ["O 0.00 0.00 0.00", "Mo 1.81 -0.90 0.00", "Mo 0.01 2.04 0.00", "Mo -1.78 -1.08 0.00", "Te -1.82 1.01 1.84", "Te -1.82 1.01 -1.84", "Te 0.05 -2.22 1.77", "Te 0.05 -2.22 -1.77", "Te 1.85 1.08 -1.89", "Te 1.85 1.08 1.89", "Mo -3.54 2.00 0.00", "Mo 3.54 2.02 0.00"], "next_states_found": [{"higher_by_eV": {"HSE06": 0.09}, "net_spin_μB": 1, "structure": "One O lies in the sheet's middle plane, in a hollow, with 3 Mo at 2.09 Å."}]}], "lowest_neutral_shapes_of_the_search": [{"method": "r²SCAN+rVV10, roughly, in the small cell", "above_the_lowest_eV": 0.0, "net_spin_μB": 0, "structure": "One O lies in the sheet's middle plane, in a hollow, with 3 Mo at 2.07 Å."}, {"method": "r²SCAN+rVV10, roughly, in the small cell", "above_the_lowest_eV": 1.3, "net_spin_μB": 0, "structure": "One O lies 0.96 Å from the sheet's middle plane, in a hollow, with 1 Te at 1.98 Å and 2 Mo at 2.08 and 2.12 Å. Of the host's atoms, these have drawn together: Te–Te from 3.54 to 3.12 Å. Of the host's atoms, these have drawn apart: Mo–Te from 2.72 to 3.46 Å."}, {"method": "r²SCAN+rVV10, roughly, in the small cell", "above_the_lowest_eV": 1.37, "net_spin_μB": 0, "structure": "One O lies 1.26 Å from the sheet's middle plane, in a hollow, with 1 Te at 1.99 Å and 2 Mo at 2.12 Å. Of the host's atoms, these have drawn together: Te–Te from 3.54 to 3.17 Å (×2). Of the host's atoms, these have drawn apart: Mo–Te from 2.72 to 3.48 Å and Mo–Te from 2.72 to 3.49 Å."}], "run_times": ["r²SCAN+rVV10 single point in our DFT code (36 atoms): 14 s on 4 vCPUs (AMD EPYC).", "r²SCAN+rVV10 rough relaxations of the search, up to eight in turn, in our DFT code, 17 runs (37 atoms): 88 to 1,789 s each on 4 vCPUs (AMD EPYC, Intel Xeon).", "relaxations with a learned potential, and not DFT (37 atoms): 3 s on one shared H100.", "relaxations with the learned potential PET-MAD, and not DFT (37 atoms): 113 s on 16 vCPUs (AMD EPYC).", "r²SCAN+rVV10 single point in our DFT code, 6 runs (108 to 109 atoms): 46 to 291 s each on 16 vCPUs (AMD EPYC, Intel Xeon).", "r²SCAN+rVV10 relaxation in our DFT code, 10 runs (109 atoms): 79 to 1,075 s each on 16 vCPUs (AMD EPYC, Intel Xeon).", "HSE06 single point in our DFT code (108 atoms): 408 s on 16 vCPUs (AMD EPYC).", "HSE06 relaxation in our DFT code, 3 runs (109 atoms): 14 to 32 s each on one H200.", "HSE06 relaxation in our DFT code, 3 runs (109 atoms): 736 to 4,137 s each on 16 vCPUs (Intel Xeon).", "HSE06 relaxation in our DFT code (109 atoms): 18 s on one H100.", "HSE06 search for a lower electronic state in our DFT code, 3 runs (109 atoms): 65 to 90 s each on one H200.", "r²SCAN+rVV10 search for a lower electronic state in our DFT code, 4 runs (109 atoms): 515 to 1,149 s each on 16 vCPUs (Intel Xeon).", "screened hybrid single point in our DFT code (108 atoms): 43 s on one H200.", "screened hybrid single point with a search for a lower electronic state in our DFT code (109 atoms): 135 s on one H200.", "rev-vdW-DF2 single point in our DFT code (108 atoms): 52 s on 16 vCPUs (AMD EPYC).", "rev-vdW-DF2 relaxation with a search for a lower electronic state in our DFT code, 4 runs (109 atoms): 97 to 408 s each on 16 vCPUs (AMD EPYC, Intel Xeon).", "r²SCAN+rVV10 spin–orbit single point in our DFT code (108 atoms): 17 s on one H100.", "r²SCAN+rVV10 spin–orbit single point with a search for a lower electronic state in our DFT code, 3 runs (109 atoms): 24 to 61 s each on one H200.", "screened hybrid single point with a search for a lower electronic state in our DFT code, 2 runs (109 atoms): 60 to 190 s each on one H100.", "HSE06 search for a lower electronic state in our DFT code, 2 runs (109 atoms): 1,610 to 12,683 s each on 32 vCPUs (AMD EPYC, Intel Xeon).", "screened hybrid single point with a search for a lower electronic state in our DFT code (109 atoms): 5,796 s on 32 vCPUs (Intel Xeon).", "r²SCAN+rVV10 search for a lower electronic state in our DFT code, in which at least one calculation stopped for want of memory (109 atoms): 540 s on 16 vCPUs (Intel Xeon).", "r²SCAN+rVV10 search for a lower electronic state in our DFT code (109 atoms): 125 s on one H100.", "r²SCAN+rVV10 spin–orbit single point with a search for a lower electronic state in our DFT code (109 atoms): 77 s on one H100."]}